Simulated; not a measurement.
{"formula": "PtS2", "space_group": "R-3m", "property": "point defect", "of": {"defect": "S vacancy"}, "method": {"name": "DD-RSH-CAM supercell at one k-point, with the atoms held where r²SCAN+rVV10 left them after a search in PBEsol, and corrected for its size", "program": "VASP 6.6.1, with our DFT code for the band gap and the permittivities, our DFT code for the step to the valence-band top, and pydefect 0.10.1 for the correction", "known_error": "Seven anion vacancies' levels were 0.2 eV from measured ones on average. Any check of this hybrid's levels against measurement, here or in the notes, used r²SCAN's step from the supercell's highest filled level to the valence-band top. None was repeated with the hybrid's own step, which is used here. That step is calculated in our DFT code, and is taken to be the same in VASP."}, "notes": ["Charges from +2 to −4 were calculated, in a supercell of 48 atoms whose images lie 10.2 Å apart. There, at one mean-value k-point, away from Γ, VASP relaxed 19 defect structures with PBEsol, and then, with r²SCAN+rVV10, the best at each charge that the defect held. A relaxation stops, often at its first step in the second functional, once it is predicted to gain under 4 meV more in the first or 8 meV in the second, and that gain is counted. One that runs out of steps may have up to 50 meV left. The size correction (after Kumagai and Oba) uses a static permittivity of 4.1 to 13.3 by axis.", "The remaining notes are on the crystal's structure and ground state.", "The gap in r²SCAN+rVV10 is typically 20 to 30% too narrow, by our tests."], "caution": "Some of these results are doubtful; see the notes after them.", "structure": {"cell": {"a": 3.523, "c": 18.561}, "sites": [["Pt", "3a", 0, 0, 0], ["S", "6c", 0, 0, 0.4005]], "relaxed_in": "r²SCAN+rVV10", "starting_structure": "a calculated one from the Alexandria database"}, "values": {"host_band_gap_eV": 2.14, "stable_charges": [2, 1, 0, -1, -2], "transition_levels": [{"charges": "+2/+1", "above_valence_band_eV": 0.0, "below_conduction_band_eV": 2.14}, {"charges": "+1/0", "above_valence_band_eV": 0.56, "below_conduction_band_eV": 1.59}, {"charges": "0/-1", "above_valence_band_eV": 1.32, "below_conduction_band_eV": 0.82}, {"charges": "-1/-2", "above_valence_band_eV": 2.04, "below_conduction_band_eV": 0.1}]}, "ground_state": {"method": "r²SCAN+rVV10", "program": "our DFT code", "energy_above_hull_meV_per_atom": 38, "magnetic_order": "none"}, "notes_on_the_results": {"notes": ["VASP then ran DD-RSH-CAM on six of the defect's structures and on the perfect cell, with the atoms held. Those are the states that were stable in r²SCAN or might become so, and the hybrid hasn't tested any other charge. The valence-band top is the perfect cell's highest level, moved by DD-RSH-CAM's own step from its k-point to the true top, and the gap of 2.1 eV is DD-RSH-CAM's by our DFT code. These values leave out spin–orbit coupling, which widens the ground state's gap by 0.03 eV. The step from the perfect cell's highest filled level to the valence-band top is 0.17 eV, by two DD-RSH-CAM runs in our DFT code on r²SCAN+rVV10's structures: the perfect supercell at its one k-point, and the crystal's own cell on a k-mesh. Having only one k-point shifts that level, usually downwards through the exact exchange, and counting the step from it cancels that error. DD-RSH-CAM's share of exact exchange falls from 100% at short range to 11% at long range, which is the inverse of the crystal's electronic permittivity, and is half way between at 0.4 Å. Where a band edge is made of d levels whose shell isn't full, DD-RSH-CAM's gap can be far too wide: by 1 to 3 eV in the monoxides from MnO to NiO (Liu et al., 2020, J. Phys.: Condens. Matter 32, 015502). In our tests it is 0.7 eV too wide in TiO₂, whose shell is empty, and in LiCoO₂, whose cobalt has no moment, it is 6.5 eV where HSE06 gives 4.2.", "As the Fermi level rises through the gap, the defect's charge goes from +2 to +1, then 0, then −1, then −2. (+2/+1) lies 0.00 eV above the valence-band top and 2.14 eV below the conduction-band bottom. (+1/0) lies 0.56 eV above the valence-band top and 1.59 eV below the conduction-band bottom. (0/−1) lies 1.32 eV above the valence-band top and 0.82 eV below the conduction-band bottom. (−1/−2) lies 2.04 eV above the valence-band top and 0.10 eV below the conduction-band bottom.", "Counting from the valence-band top, the study from r²SCAN+rVV10's energies, in HSE06's gap of 2.1 eV, has (+2/+1) at 0.02 eV; (+1/0) at 0.50 eV; (0/−1) at 1.59 eV; (−1/−2) at 2.00 eV. That puts (+2/+1) 2.06 eV, (+1/0) 1.57 eV, (0/−1) 0.48 eV and (−1/−2) 0.07 eV below HSE06's conduction-band bottom. Not all of that study's levels are settled.", "At a charge of +2, its 3 nearest Pt (at first 2.39 Å away) move by under 0.05 Å on average. At a charge of +1, with one unpaired electron and 57% of the atoms' spin on three S and two Pt, its 3 nearest Pt (at first 2.39 Å away) move by under 0.05 Å on average. At a charge of 0, its 3 nearest Pt (at first 2.39 Å away) move about 0.05 Å inwards. At a charge of −1, with one unpaired electron and 91% of the atoms' spin on three Pt and three S, its 3 nearest Pt (at first 2.39 Å away) move by under 0.05 Å on average. At a charge of −2, its 3 nearest Pt (at first 2.39 Å away) move about 0.05 Å inwards.", "At a charge of +2, DD-RSH-CAM leaves a force of 0.7 eV/Å, net of any in the perfect cell, on an atom, so that state might gain up to some tenths of an eV by relaxing.", "This method has missed carriers that trap themselves on low-spin Co in its oxides, so it may miss one on Pt here, and a level near a band edge may in truth be deeper. That near the valence-band top, and at so high a charge, (+2/+1) may not lie in the gap at all, given the error of the correction for the cell's size. That near the conduction-band bottom, and at so high a charge, (−1/−2) may not lie in the gap at all, given the error of the correction for the cell's size.", "In r²SCAN another spin lay about as low at a charge of −2. The hybrid wasn't run with that spin, so such a charge may be more stable than it seems here.", "The remaining notes are on the crystal's structure and ground state.", "The crystal lies 38 meV per atom above another structure of this formula, a measured one (COD 1541044) in space group P-3m1."]}, "run_times": {"this_property": ["Our DFT code, r²SCAN DFPT permittivity and Born charges with their ground state (3 atoms, 256 k-points, further k-points of its own for the field's response): 28 s on 4 vCPUs (AMD EPYC).", "Our DFT code, RPA@r²SCAN dielectric matrix at one q-point with its ground state (3 atoms, 16 k-points, 597 empty bands, 150 eV screening cutoff): 5 s on 4 vCPUs (AMD EPYC).", "Our DFT code, DD-RSH-CAM single point (3 atoms, 256 k-points): 17 s on 16 vCPUs (AMD EPYC).", "Our DFT code, DD-RSH-CAM's screened stand-in single point with band energies (3 atoms, 256 k-points, bands at 5 k-points): 33 s on 16 vCPUs (AMD EPYC).", "Our DFT code, r²SCAN single point, 2 runs (3 atoms): 3 s (196 k-points) and 5 s (578 k-points) on 4 vCPUs (AMD EPYC).", "Our DFT code, r²SCAN single point with band energies, 3 runs (3 atoms, 196 k-points): from 3 s (bands at 100 k-points) to 5 s (bands at 70 k-points) on 4 vCPUs (AMD EPYC), summing to 11 s.", "Our DFT code, HSE06 single point with band energies (3 atoms, 196 k-points, bands at 6 k-points): 31 s on 16 vCPUs (AMD EPYC).", "Our DFT code, r²SCAN single point with band energies (3 atoms, 256 k-points, bands at 4 k-points): 5 s on 4 vCPUs (AMD EPYC).", "Our DFT code, r²SCAN DFPT Γ-point phonons, permittivity and Born charges with their ground state (3 atoms, 256 k-points, further k-points of its own for the field's response): 29 s on 4 vCPUs (AMD EPYC).", "pydefect, finite-size charge corrections, 28 runs: 2 to 4 s each on 4 vCPUs, summing to 80 s.", "Our DFT code, DD-RSH-CAM single point of the perfect supercell for the step to the valence-band top (48 atoms, 1 k-point): 40 s on 16 vCPUs (Intel Xeon).", "Our DFT code, DD-RSH-CAM single point with band edges for the step to the valence-band top (3 atoms, 256 k-points): 25 s on 16 vCPUs (Intel Xeon).", "Its runs, timed or not, include those on the perfect crystal, and the semilocal search for the defect's structures."]}}